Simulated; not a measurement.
{"formula": "Li2CN2", "space_group": "I4/mmm", "property": "self-trapping of a carrier as a small polaron", "of": {"carrier": "electron"}, "method": {"name": "r²SCAN supercell at one k-point, searched from several distortions in PBEsol, with the carrier's self-interaction avoided by taking its energy from an orbital of the distorted, neutral cell and its forces from a run with a twentieth of it", "program": "VASP 6.6.1, with our DFT code for the permittivities", "known_error": "In 34 cases in oxides and halides, of which only three were free holes, it agreed with measurement on whether a carrier traps itself."}, "notes": ["A starting distortion around a single atom was calculated for Li, and for no other element.", "The remaining notes are on the crystal's structure and ground state.", "The gap in r²SCAN is typically 20 to 30% too narrow, by our tests."], "caution": "The crystal's structure or ground state is in some doubt; see the notes after the results.", "structure": {"cell": {"a": 3.656, "c": 8.705}, "sites": [["Li", "4d", 0, 0.5, 0.25], ["C", "2a", 0, 0, 0], ["N", "4e", 0, 0, 0.141]], "relaxed_in": "r²SCAN", "starting_structure": "a measured one from the Crystallography Open Database"}, "values": {"trapping_energy_eV": 0.0}, "ground_state": {"method": "r²SCAN", "program": "our DFT code", "energy_above_hull_meV_per_atom": 0, "magnetic_order": "none"}, "notes_on_the_results": {"notes": ["The supercell has 80 atoms, and its images lie 10.3 Å apart. In that cell, at one mean-value k-point, away from Γ, VASP relaxed two starting distortions with PBEsol, in which none bound the electron, and then the likeliest of them with r²SCAN. In r²SCAN, at that k-point, the undistorted cell's lowest empty orbital is 46% on N, 46% on Li and 8% on C, counting only what lies within spheres about the atoms, which would miss much of it if it is s-like.", "No self-trapped electron was found. From the likeliest starting structure it spread too far to count as localised in both functionals, even when the forces that it exerts on the atoms were artificially increased. So the trapping energy is given as 0. A large polaron, wider than the cell, isn't ruled out.", "The remaining notes are on the crystal's structure and ground state.", "Learned potentials relaxed some other structures of this formula and put them higher, and DFT didn't calculate them, so one may still be lower."]}, "run_times": {"this_property": ["Our DFT code, r²SCAN single point (5 atoms, 147 k-points): 4 s on 4 vCPUs (AMD EPYC).", "Our DFT code, r²SCAN DFPT Γ-point phonons, permittivity and Born charges with their ground state (5 atoms, 147 k-points, further k-points of its own for the field's response): 12 s on 4 vCPUs (AMD EPYC)."]}}